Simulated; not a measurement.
{"material": "HfO2 with Gd on 6.25% of the cation sites and compensating vacancies on 1.56% of the O sites, as a (111) film at -3% biaxial strain", "wanted": "its permittivity, stiffness and piezoelectric constants", "series": ["Fluorite oxides with 2 Gd on cation sites and 1 anion vacancy, in a cell of 32 formula units, as a (111) film at -3% strain: the host changes", "HfO2 with 2 X on cation sites and 1 anion vacancy, in a cell of 32 formula units, as a (111) film at -3% strain: the element X changes", "HfO2 with 2 Gd on cation sites and 1 anion vacancy, in a cell of 32 formula units, as a (111) film: the strain changes"], "method": "Plane-wave PAW DFT in our DFT code, at 0 K, in a neutral periodic cell of 32 formula units, Hf30Gd2O63, with a smooth cutoff centred at 570 eV (510 in HSE06). Structures were searched with the learned potential PET-MAD, and relaxed on the forces of r²SCAN+rVV10. The cations are in one fixed quasi-random arrangement. Vacancies and guest anions are on the lowest sites that a search of each stress-free phase found. The search for the tetragonal phase leans against forms in which Hf and Zr lose their eighth bond, so such a form can lie lower. The film is a bulk cell with no surfaces, whose plane is held at this strain from the same composition's stress-free polar phase (positive is tensile). It can stretch and shear out of that plane. The other phases are clamped to that plane, each in the lowest of the orientations that fit it best. One that wasn't found may last in an orientation that fits less well. The 4f shell of Gd is held in the core. Values in r²SCAN, PBEsol and LDA are each relaxed again in that functional, on its own lattice. Gaps are between the last filled and the first empty level on four k-points that include Γ, after a search for lower electronic states, and HSE06's are on the r²SCAN+rVV10 structures. Optical permittivities and Born charges are by perturbation theory, on k-points that our DFT code refines. The ions' harmonic response, the stiffness and the Berry phases are by finite differences on the k-point (¼, ¼, ¼).", "definitions": "Permittivities are relative and at fixed strain, stiffnesses are at fixed field, and piezoelectric constants are the proper ones. All are those of one domain, with no part from moving walls, hopping defects or a change of phase. Axes 1, 2 and 3 are x, y and z, which lie along or near each cell's a, b and c. In the polar phase a is the long axis, and c points along the polarisation as counted from the fluorite structure. The tetragonal phase has a cell like the fluorite's, and its fourfold axis is that of its largest shift, which is usually a. d33f is along the normal of the film, with the plane across it clamped. A mean is a third of the trace. Stiffnesses are the slopes of the stress in the strained state, and C13 is that of σ3. The effective polar frequency is that at which one vibration with all the Born charges' strength would give the ions' part of the permittivity. The shifts are means along axis 3, for a field or a strain along it, and linearity is tested only there. Coordinations are Hoppe's effective ones.", "known_errors": ["Mean errors of r²SCAN+rVV10 against measurements at room temperature, with marks that were set beforehand: monoclinic and polar fluorites' static permittivity, 17% on 4 values (mark 25%); bulk yttria-stabilised zirconia's static permittivity, 21% on 4 values (mark 20%) and 44% on 1 change with doping, which misses; doped tetragonal and cubic films' static permittivity, 41% on 6 values (mark 25%), which misses; yttria-stabilised zirconia's optical permittivity, 9% on 1 value (mark 10%).", "For HfO2 and its alloys alone, the sizes were off by these amounts: static permittivity −31 to +145% (8 values).", "For ZrO2 and its alloys alone, the sizes were off by these amounts: static permittivity −11 to +27% (6 values); optical permittivity +9% (1 value).", "Laboratories differ by up to about half on these permittivities. Stiffnesses, piezoelectric constants, strained films and uncompensated vacancies weren't checked against measurements.", "Against denser k-meshes, in one or two doped cells, the semilocal permittivities, stiffnesses and e33 moved by 0.2% at most, and the shears' e by under 2%, but the one k-point splits tetragonal HfO2's two equal principal values by up to 6%.", "In 16 polar cells VASP, along our DFT code's patterns of shifts, differed on average by 2.9% in the ions' part of ε33, 3.7% in e33 and 0.6% in C33.", "In 3 doped hafnias, the standard deviation between two or three quasi-random arrangements was 0 to 2% in the monoclinic phase's mean static permittivity, 1 to 5% in the polar one's, 18 to 39% in the tetragonal one's and 7 to 43% in e33.", "In 5 doped zirconias, the standard deviation between two or three quasi-random arrangements was 0 to 1% in the monoclinic phase's mean static permittivity, 1 to 10% in the polar one's, 2 to 7% in the tetragonal one's and 3 to 32% in e33."], "doubts": ["Some of these results are doubtful; see the notes after them."], "phases": {"polar orthorhombic (Pca2₁)": {"mean_static_permittivity": {"r²SCAN+rVV10": 20.5, "r²SCAN": 21.2, "PBEsol": 21.9, "LDA": 21.0}, "static_permittivity_normal_to_the_film": {"r²SCAN+rVV10": 22.0, "r²SCAN": 23.0, "PBEsol": 23.4, "LDA": 22.0}, "static_permittivity_11_22_33": {"r²SCAN+rVV10": [17.9, 21.1, 22.5], "r²SCAN": [18.5, 21.9, 23.0], "PBEsol": [19.0, 23.0, 23.7], "LDA": [18.2, 22.0, 22.9]}, "mean_optical_permittivity": {"r²SCAN+rVV10": 4.71, "r²SCAN": 4.68, "PBEsol": 5.11, "LDA": 5.14}, "e33_C_per_m2": {"r²SCAN+rVV10": -2.07, "r²SCAN": -1.78, "PBEsol": -1.95, "LDA": -2.29}, "e31_C_per_m2": {"r²SCAN+rVV10": -0.87, "r²SCAN": -1.0, "PBEsol": -0.8, "LDA": -0.6}, "e32_C_per_m2": {"r²SCAN+rVV10": -1.66, "r²SCAN": -1.59, "PBEsol": -1.59, "LDA": -1.64}, "e15_C_per_m2": {"r²SCAN+rVV10": -0.09, "r²SCAN": -0.16, "PBEsol": -0.07, "LDA": 0.02}, "e24_C_per_m2": {"r²SCAN+rVV10": 0.77, "r²SCAN": 0.78, "PBEsol": 0.83, "LDA": 0.87}, "d33f_pm_per_V": {"r²SCAN+rVV10": -4.36, "r²SCAN": -5.07, "PBEsol": -4.37, "LDA": -3.72}, "C11_C22_C33_GPa": {"r²SCAN+rVV10": [440, 412, 396], "r²SCAN": [422, 412, 408], "PBEsol": [417, 396, 384], "LDA": [450, 414, 389]}, "C23_C13_C12_GPa": {"r²SCAN+rVV10": [142, 154, 191], "r²SCAN": [143, 146, 180], "PBEsol": [141, 151, 184], "LDA": [148, 169, 204]}, "C44_C55_C66_GPa": {"r²SCAN+rVV10": [93, 90, 132], "r²SCAN": [90, 83, 126], "PBEsol": [85, 82, 123], "LDA": [89, 90, 133]}, "gap_eV": {"r²SCAN+rVV10": 3.72, "r²SCAN": 3.83, "PBEsol": 3.32, "LDA": 3.25, "HSE06": 4.82}, "lattice_constants_A": {"r²SCAN+rVV10": [5.179, 4.987, 5.043], "r²SCAN": [5.194, 5.002, 5.061], "PBEsol": [5.175, 4.988, 5.044], "LDA": [5.128, 4.947, 4.998]}, "what_explains_them_in_r²SCAN+rVV10": {"angles_deg": [87.5, 87.7, 87.9], "volume_per_cation_site_A3": 32.48, "density_g_per_cm3": 10.667, "by_element": {"Gd": {"coordination": 6.4, "bond_A": 2.268, "bader_charge_e": 2.19, "mean_born_charge_e": 4.05, "shift_against_O_pm_per_MV_per_cm": 0.91, "shift_against_O_pm_per_percent_of_strain": -2.26}, "Hf": {"coordination": 6.6, "bond_A": 2.107, "bader_charge_e": 2.72, "mean_born_charge_e": 5.18, "shift_against_O_pm_per_MV_per_cm": 0.73, "shift_against_O_pm_per_percent_of_strain": -1.34}, "O": {"coordination": 3.4, "bond_A": 2.112, "bader_charge_e": -1.36, "mean_born_charge_e": -2.59}}, "mean_stress_in_the_plane_GPa": -12.9, "anions'_mean_polar_shift_A": 0.283, "vacancies'_and_guest_anions'_sites": [{"what": "anion vacancy", "bonded_sites": ["Gd", "Hf", "Hf"], "nearest_dopant_A": 2.0}], "effective_polar_frequency_per_cm": 315, "ions'_part_of_the_permittivity_33": {"linear": 17.8, "between fields of ±1 MV/cm": 17.8}, "with_the_ions_clamped": {"e33_C_per_m2": 0.59, "C33_GPa": 481}, "ions'_part_of_e33_C_per_m2": {"linear": -2.66, "between strains of ±0.5%": -2.67}}}, "tetragonal (P4₂/nmc)": {"orientation": "It has its fourfold axis at about 55° to the film's normal.", "mean_static_permittivity": {"r²SCAN+rVV10": 23.4, "r²SCAN": 22.5, "PBEsol": 22.2, "LDA": 23.7}, "static_permittivity_normal_to_the_film": {"r²SCAN+rVV10": 24.5, "r²SCAN": 22.3, "PBEsol": 21.1, "LDA": 25.4}, "static_permittivity's_principal_values": {"r²SCAN+rVV10": [16.3, 25.4, 28.5], "r²SCAN": [16.4, 24.7, 26.5], "PBEsol": [17.1, 23.4, 26.1], "LDA": [16.8, 25.0, 29.3]}, "mean_optical_permittivity": {"r²SCAN+rVV10": 4.57, "r²SCAN": 4.53, "PBEsol": 4.92, "LDA": 4.97}, "gap_eV": {"r²SCAN+rVV10": 4.37, "r²SCAN": 4.29, "PBEsol": 3.75, "LDA": 3.88, "HSE06": 5.49}, "lattice_constants_A": {"r²SCAN+rVV10": [5.26, 5.104, 5.127], "r²SCAN": [5.286, 5.127, 5.149], "PBEsol": [5.26, 5.119, 5.139], "LDA": [5.197, 5.063, 5.084]}, "share_of_Hf_and_Zr_with_eight_bonds_of_those_that_vacancies_allow": {"r²SCAN+rVV10": 0.11, "r²SCAN": 0.08, "PBEsol": 0.04, "LDA": 0.11}, "what_explains_them_in_r²SCAN+rVV10": {"angles_deg": [85.4, 86.0, 85.8], "volume_per_cation_site_A3": 34.14, "density_g_per_cm3": 10.149, "by_element": {"Gd": {"coordination": 7.4, "bond_A": 2.335, "bader_charge_e": 2.22, "mean_born_charge_e": 4.02, "shift_against_O_pm_per_MV_per_cm": 0.91}, "Hf": {"coordination": 6.3, "bond_A": 2.118, "bader_charge_e": 2.72, "mean_born_charge_e": 5.05, "shift_against_O_pm_per_MV_per_cm": 0.92}, "O": {"coordination": 3.3, "bond_A": 2.128, "bader_charge_e": -1.36, "mean_born_charge_e": -2.53}}, "mean_stress_in_the_plane_GPa": 0.0, "anions'_mean_tetragonal_shift_along_a_b_c_A": [0.31, 0.0, 0.04], "vacancies'_and_guest_anions'_sites": [{"what": "anion vacancy", "bonded_sites": ["Hf", "Hf", "Hf", "Hf"], "nearest_dopant_A": 4.1}], "effective_polar_frequency_per_cm": 274, "ions'_part_of_the_permittivity_33": {"linear": 21.5, "between fields of ±1 MV/cm": 21.5}}}, "monoclinic (P2₁/c)": {"not_found": "It relaxed to a structure nearer to the tetragonal phase. It ended 0.38 Å rms from the pure tetragonal phase, with 3 atoms over 0.7 Å from its sites, and 44% of the way to the monoclinic phase."}}, "changes": {"from": "HfO2 with Gd on 6.25% of the cation sites and compensating vacancies on 1.56% of the O sites, as a (111) film at 0% biaxial strain", "the polar phase's static permittivity normal to the film": {"r²SCAN+rVV10": 0.9, "r²SCAN": 1.2, "PBEsol": 1.0, "LDA": 0.7, "methods_agree_on_the_sign": "yes"}, "the polar phase's e33, in C/m²": {"r²SCAN+rVV10": -0.7, "r²SCAN": -0.55, "PBEsol": -0.68, "LDA": -0.88, "methods_agree_on_the_sign": "yes"}, "the polar phase's d33 with its plane clamped, in pm/V": {"r²SCAN+rVV10": -2.28, "r²SCAN": -2.82, "PBEsol": -2.45, "LDA": -2.12, "methods_agree_on_the_sign": "yes"}, "the tetragonal phase's static permittivity normal to the film, with its fourfold axis at about 55° to the film's normal": {"r²SCAN+rVV10": -5.0, "r²SCAN": -6.4, "PBEsol": -10.1, "LDA": -3.8, "methods_agree_on_the_sign": "yes", "note": "In at least one method the other case's tetragonal cell is far from its pure phase."}}, "r²SCAN+rVV10_structure_of_the_polar_phase": {"cell_A": [[10.352, 0.2, 0.234], [0.166, 9.97, 0.234], [0.166, 0.2, 10.082]], "fractional_positions": {"Gd": "0.9926 0.0018 0.9941; 0.7586 0.4923 0.7456", "Hf": "0.9843 0.9922 0.5011; 0.0188 0.7551 0.7514; 0.0193 0.7580 0.2507; 0.9858 0.4914 0.0001; 0.9851 0.4923 0.4966; 0.0134 0.2571 0.7494; 0.0192 0.2608 0.2557; 0.7642 0.9822 0.7467; 0.7680 0.9925 0.2532; 0.7424 0.7685 0.0195; 0.7340 0.7619 0.4953; 0.7667 0.4889 0.2492; 0.7318 0.2587 0.0034; 0.7330 0.2564 0.4983; 0.4879 0.9944 0.9943; 0.4836 0.9956 0.4964; 0.5015 0.7636 0.7429; 0.5156 0.7588 0.2488; 0.4869 0.4915 0.0042; 0.4859 0.4883 0.5015; 0.5153 0.2538 0.7533; 0.5166 0.2576 0.2524; 0.2597 0.9893 0.7489; 0.2662 0.9893 0.2463; 0.2342 0.7565 0.9986; 0.2311 0.7581 0.4974; 0.2644 0.4830 0.7478; 0.2675 0.4892 0.2515; 0.2330 0.2629 0.0058; 0.2333 0.2579 0.4993", "O": "0.8641 0.8452 0.8741; 0.8807 0.8450 0.6245; 0.8733 0.8542 0.3776; 0.8777 0.8478 0.1333; 0.9328 0.5898 0.8202; 0.8200 0.5909 0.5505; 0.9373 0.5836 0.3075; 0.8113 0.5840 0.0596; 0.8738 0.3406 0.8800; 0.8810 0.3501 0.6217; 0.8693 0.3547 0.3771; 0.8830 0.3543 0.1280; 0.9275 0.0823 0.7892; 0.8088 0.0799 0.5620; 0.9334 0.0890 0.3184; 0.8092 0.0916 0.0774; 0.6206 0.8577 0.8714; 0.6280 0.8916 0.6241; 0.6164 0.8933 0.3729; 0.6313 0.9028 0.1257; 0.5770 0.6487 0.5849; 0.6876 0.6648 0.3139; 0.5712 0.6584 0.0658; 0.6117 0.3828 0.8792; 0.6255 0.3822 0.6215; 0.6199 0.3961 0.3730; 0.6326 0.3945 0.1275; 0.6741 0.1412 0.8330; 0.5628 0.1553 0.5697; 0.6820 0.1606 0.3232; 0.5593 0.1608 0.0718; 0.3665 0.8542 0.8727; 0.3777 0.8517 0.6191; 0.3686 0.8523 0.3722; 0.3881 0.8530 0.1193; 0.4527 0.5855 0.8195; 0.3225 0.5907 0.5724; 0.4359 0.5876 0.3185; 0.3194 0.5887 0.0715; 0.3683 0.3533 0.8749; 0.3804 0.3483 0.6248; 0.3721 0.3544 0.3779; 0.3808 0.3510 0.1268; 0.4305 0.0807 0.8108; 0.3133 0.0868 0.5688; 0.4327 0.0868 0.3162; 0.3187 0.0864 0.0642; 0.1229 0.8815 0.8651; 0.1314 0.8945 0.6210; 0.1177 0.8953 0.3726; 0.1421 0.8868 0.1277; 0.1913 0.6529 0.8194; 0.0679 0.6561 0.5699; 0.1854 0.6582 0.3231; 0.0629 0.6622 0.0648; 0.1183 0.3917 0.8743; 0.1328 0.3933 0.6261; 0.1211 0.3945 0.3747; 0.1343 0.4044 0.1271; 0.1742 0.1510 0.8318; 0.0636 0.1620 0.5635; 0.1890 0.1607 0.3212; 0.0730 0.1722 0.0834"}}, "notes_on_the_results": {"doubts": ["In every method the tetragonal cell has distorted with the cell's own period, and only 4 to 11% of the Hf and Zr that could have eight bonds keep them. That can halve its permittivity."]}, "run_times": ["one phase's search with PET-MAD, and its r²SCAN+rVV10 relaxations in our DFT code, 3 runs (95 atoms): 1,047 to 1,539 s each on 4 vCPUs (AMD EPYC).", "one phase's search with PET-MAD, and its r²SCAN+rVV10 relaxations in our DFT code, 3 runs (95 atoms): 1,189 to 1,769 s each on 8 vCPUs (AMD EPYC).", "one phase's r²SCAN+rVV10 relaxations in our DFT code as a clamped film, with starts and steps from PET-MAD, 3 runs (95 atoms): 196 to 811 s each on 8 vCPUs (AMD EPYC, Intel Xeon).", "r²SCAN+rVV10 relaxations and responses to fields and strains, for 2 phases, in our DFT code (95 atoms): 3,031 s on 16 vCPUs (AMD EPYC).", "the phases relaxed again in r²SCAN, in our DFT code, with steps from PET-MAD (95 atoms): 392 s on 8 vCPUs (Intel Xeon).", "r²SCAN relaxations and responses to fields and strains, for 2 phases, in our DFT code (95 atoms): 4,647 s on 16 vCPUs (Intel Xeon).", "the phases relaxed again in PBEsol, in our DFT code, with steps from PET-MAD (95 atoms): 135 s on 8 vCPUs (AMD EPYC).", "PBEsol relaxations and responses to fields and strains, for 2 phases, in our DFT code (95 atoms): 1,088 s on 16 vCPUs (AMD EPYC).", "the phases relaxed again in LDA, in our DFT code, with steps from PET-MAD (95 atoms): 147 s on 8 vCPUs (AMD EPYC).", "LDA relaxations and responses to fields and strains, for 2 phases, in our DFT code (95 atoms): 1,074 s on 16 vCPUs (AMD EPYC).", "HSE06 single points in our DFT code, with a search for lower electronic states (95 atoms): 784 s on 16 vCPUs (AMD EPYC)."]}